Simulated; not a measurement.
{"formula": "Na2MnGeO4", "space_group": "Pc", "property": "infrared spectrum", "method": {"name": "r²SCAN+U (U = 1.7 eV on Mn), from the harmonic vibrations at Γ and the Born charges, with those charges from Berry phases, and with the electronic permittivity in HSE06", "program": "dft", "known_error": "In our tests of r²SCAN on 200 measured infrared and Raman lines of 41 crystals, half of the frequencies were within 1.6% and nine in ten within 7%, soft ones worst, but no intensity was compared with a measurement; none of those tests was on a magnet."}, "notes": ["In our tests HSE06's electronic permittivity was 5% below the measured one in MnO, and 7 to 25% below PBEsol+U's in four oxides.", "By symmetry, the optical modes are 22A′ + 23A″, seen in both Raman and infrared spectra.", "Only a few kinds of bond are examined in naming a mode's motion, so it may also stretch others.", "The lines are at their harmonic, transverse frequencies. Stability away from Γ wasn't calculated. Intensities are areas, averaged over directions and for a mole of the formula as it's written. A relative one has the largest as 100. Brackets give the direction of the field that is absorbed. Only the main shares of the kinetic energy are given.", "The remaining notes are on the crystal's structure and ground state.", "In our tests on oxides of divalent Mn or Ni, the gap in r²SCAN with a U was mostly too narrow, by up to 1.8 eV.", "r²SCAN+U can choose the wrong magnetic order, or give one to a crystal that really has none."], "caution": "Some of these results are doubtful; see the notes after them.", "structure": {"cell": {"a": 5.41, "b": 5.768, "c": 8.92, "beta": 127.16}, "sites": [["Na", "2a", 0, 0.1676, 0], ["Na", "2a", 0.2529, 0.3226, 0.7555], ["Mn", "2a", 0.7383, 0.32, 0.2478], ["Ge", "2a", 0.4872, 0.1813, 0.5021], ["O", "2a", 0.1435, 0.1995, 0.4823], ["O", "2a", 0.4131, 0.3004, 0.2967], ["O", "2a", 0.5941, 0.1125, 0.0217], ["O", "2a", 0.7799, 0.336, 0.7054]], "relaxed_in": "r²SCAN+U (U = 1.7 eV on Mn)", "starting_structure": "a calculated one from the Open Quantum Materials Database"}, "values": {"infrared_active_lines": 45, "strongest_line_cm-1": 704, "its_intensity_km_per_mol": 532, "total_intensity_km_per_mol": 3399, "highest_polar_longitudinal_frequency_cm-1": 792, "lines": [{"frequency_cm-1": 97, "symmetry": "A″ (∥ b)", "relative_intensity": 0, "raman_active": true, "kinetic_energy": "Mn 37%, O 31%, Na 18%"}, {"frequency_cm-1": 100, "symmetry": "A′ (⊥ b)", "relative_intensity": 0, "raman_active": true, "kinetic_energy": "Mn 34%, O 26%, Ge 21%"}, {"frequency_cm-1": 101, "symmetry": "A″ (∥ b)", "relative_intensity": 0, "raman_active": true, "kinetic_energy": "O 34%, Ge 26%, Na 25%"}, {"frequency_cm-1": 127, "symmetry": "A″ (∥ b)", "relative_intensity": 0, "raman_active": true, "kinetic_energy": "Ge 39%, Mn 29%, O 24%"}, {"frequency_cm-1": 139, "symmetry": "A′ (⊥ b)", "relative_intensity": 0, "raman_active": true, "kinetic_energy": "Na 36%, O 29%, Ge 27%"}, {"frequency_cm-1": 150, "symmetry": "A′ (⊥ b)", "relative_intensity": 0, "raman_active": true, "kinetic_energy": "Na 39%, O 35%, Mn 25%"}, {"frequency_cm-1": 157, "symmetry": "A″ (∥ b)", "relative_intensity": 0, "raman_active": true, "kinetic_energy": "Na 56%, O 23%"}, {"frequency_cm-1": 164, "symmetry": "A″ (∥ b)", "relative_intensity": 0, "raman_active": true, "kinetic_energy": "Na 60%, Mn 25%"}, {"frequency_cm-1": 177, "symmetry": "A″ (∥ b)", "relative_intensity": 0, "raman_active": true, "kinetic_energy": "Na 40%, O 36%, Mn 22%"}, {"frequency_cm-1": 177, "symmetry": "A′ (⊥ b)", "relative_intensity": 0, "raman_active": true, "kinetic_energy": "Na 39%, Mn 35%, O 18%"}, {"frequency_cm-1": 195, "symmetry": "A′ (⊥ b)", "relative_intensity": 4, "raman_active": true, "kinetic_energy": "Na 73%, Mn 21%"}, {"frequency_cm-1": 196, "symmetry": "A″ (∥ b)", "relative_intensity": 0, "raman_active": true, "kinetic_energy": "Na 62%, O 18%, Mn 18%"}, {"frequency_cm-1": 204, "symmetry": "A′ (⊥ b)", "relative_intensity": 0, "raman_active": true, "kinetic_energy": "Na 85%"}, {"frequency_cm-1": 213, "symmetry": "A″ (∥ b)", "relative_intensity": 6, "raman_active": true, "kinetic_energy": "Na 71%"}, {"frequency_cm-1": 215, "symmetry": "A′ (⊥ b)", "relative_intensity": 11, "raman_active": true, "kinetic_energy": "Na 38%, Mn 26%, Ge 22%"}, {"frequency_cm-1": 229, "symmetry": "A″ (∥ b)", "relative_intensity": 0, "raman_active": true, "kinetic_energy": "Na 39%, O 26%, Ge 25%"}, {"frequency_cm-1": 236, "symmetry": "A′ (⊥ b)", "relative_intensity": 19, "raman_active": true, "kinetic_energy": "Na 67%, Ge 16%"}, {"frequency_cm-1": 242, "symmetry": "A′ (⊥ b)", "relative_intensity": 7, "raman_active": true, "kinetic_energy": "Na 42%, O 39%"}, {"frequency_cm-1": 244, "symmetry": "A′ (⊥ b)", "relative_intensity": 17, "raman_active": true, "kinetic_energy": "Na 45%, Mn 26%, O 24%"}, {"frequency_cm-1": 245, "symmetry": "A″ (∥ b)", "relative_intensity": 6, "raman_active": true, "kinetic_energy": "Na 60%, O 19%"}, {"frequency_cm-1": 267, "symmetry": "A″ (∥ b)", "relative_intensity": 13, "raman_active": true, "kinetic_energy": "Na 40%, O 28%, Mn 17%"}, {"frequency_cm-1": 275, "symmetry": "A″ (∥ b)", "relative_intensity": 3, "raman_active": true, "kinetic_energy": "Na 52%, O 25%, Mn 16%"}, {"frequency_cm-1": 283, "symmetry": "A′ (⊥ b)", "relative_intensity": 0, "raman_active": true, "kinetic_energy": "O 43%, Na 37%"}, {"frequency_cm-1": 297, "symmetry": "A″ (∥ b)", "relative_intensity": 0, "raman_active": true, "kinetic_energy": "O 54%, Na 26%"}, {"frequency_cm-1": 298, "symmetry": "A′ (⊥ b)", "relative_intensity": 9, "raman_active": true, "kinetic_energy": "O 56%, Na 20%"}, {"frequency_cm-1": 316, "symmetry": "A′ (⊥ b)", "relative_intensity": 3, "raman_active": true, "kinetic_energy": "O 82%", "motion": "bends GeO₄ groups"}, {"frequency_cm-1": 331, "symmetry": "A″ (∥ b)", "relative_intensity": 5, "raman_active": true, "kinetic_energy": "O 79%", "motion": "bends GeO₄ groups"}, {"frequency_cm-1": 352, "symmetry": "A″ (∥ b)", "relative_intensity": 22, "raman_active": true, "kinetic_energy": "O 76%", "motion": "bends GeO₄ groups"}, {"frequency_cm-1": 357, "symmetry": "A′ (⊥ b)", "relative_intensity": 4, "raman_active": true, "kinetic_energy": "O 80%", "motion": "bends GeO₄ groups"}, {"frequency_cm-1": 371, "symmetry": "A″ (∥ b)", "relative_intensity": 30, "raman_active": true, "kinetic_energy": "O 81%"}, {"frequency_cm-1": 388, "symmetry": "A′ (⊥ b)", "relative_intensity": 26, "raman_active": true, "kinetic_energy": "O 90%"}, {"frequency_cm-1": 424, "symmetry": "A′ (⊥ b)", "relative_intensity": 39, "raman_active": true, "kinetic_energy": "O 78%", "motion": "bends GeO₄ groups"}, {"frequency_cm-1": 426, "symmetry": "A′ (⊥ b)", "relative_intensity": 31, "raman_active": true, "kinetic_energy": "O 81%", "motion": "bends GeO₄ groups"}, {"frequency_cm-1": 426, "symmetry": "A″ (∥ b)", "relative_intensity": 20, "raman_active": true, "kinetic_energy": "O 82%, Ge 16%", "motion": "bends GeO₄ groups"}, {"frequency_cm-1": 435, "symmetry": "A″ (∥ b)", "relative_intensity": 0, "raman_active": true, "kinetic_energy": "O 83%", "motion": "bends GeO₄ groups"}, {"frequency_cm-1": 455, "symmetry": "A′ (⊥ b)", "relative_intensity": 50, "raman_active": true, "kinetic_energy": "O 82%", "motion": "bends GeO₄ groups"}, {"frequency_cm-1": 493, "symmetry": "A″ (∥ b)", "relative_intensity": 3, "raman_active": true, "kinetic_energy": "O 85%", "motion": "bends GeO₄ groups"}, {"frequency_cm-1": 692, "symmetry": "A′ (⊥ b)", "relative_intensity": 39, "raman_active": true, "kinetic_energy": "O 83%, Ge 17%", "motion": "stretches Ge–O antisymmetrically"}, {"frequency_cm-1": 701, "symmetry": "A′ (⊥ b)", "relative_intensity": 59, "raman_active": true, "kinetic_energy": "O 84%, Ge 16%", "motion": "stretches Ge–O antisymmetrically"}, {"frequency_cm-1": 704, "symmetry": "A″ (∥ b)", "relative_intensity": 100, "raman_active": true, "kinetic_energy": "O 83%, Ge 17%", "motion": "stretches Ge–O antisymmetrically"}, {"frequency_cm-1": 706, "symmetry": "A′ (⊥ b)", "relative_intensity": 96, "raman_active": true, "kinetic_energy": "O 84%, Ge 16%", "motion": "stretches Ge–O antisymmetrically"}, {"frequency_cm-1": 712, "symmetry": "A″ (∥ b)", "relative_intensity": 0, "raman_active": true, "kinetic_energy": "O 83%, Ge 17%", "motion": "stretches Ge–O antisymmetrically"}, {"frequency_cm-1": 746, "symmetry": "A″ (∥ b)", "relative_intensity": 4, "raman_active": true, "kinetic_energy": "O 91%", "motion": "stretches Ge–O"}, {"frequency_cm-1": 752, "symmetry": "A′ (⊥ b)", "relative_intensity": 1, "raman_active": true, "kinetic_energy": "O 100%", "motion": "stretches Ge–O symmetrically"}, {"frequency_cm-1": 757, "symmetry": "A″ (∥ b)", "relative_intensity": 7, "raman_active": true, "kinetic_energy": "O 90%", "motion": "stretches Ge–O"}]}, "ground_state": {"method": "r²SCAN+U", "program": "dft", "energy_above_hull_meV_per_atom": 0, "magnetic_order": "antiferromagnetic"}, "notes_on_the_results": {"notes": ["The second strongest line, at 706 cm⁻¹, is 96% as strong as the strongest, so a small error could make them change places.", "The Born charges, as means over directions and each element's atoms, are 1.05 for Na, 2.05 for Mn, 2.94 for Ge and −1.77 for O. A line's dipole needn't follow from the mean Born charges, since their principal values run from −2.59 to −1.23 for O."]}, "run_times": {"this_property": ["r²SCAN+U finite-difference Γ-point phonons with their ground state (32 atoms, 36 k-points, spin-polarised): 27 min on 16 vCPUs (AMD EPYC).", "r²SCAN+U single point with Berry-phase polarisation, 49 runs (32 atoms, 4×4×4 k-mesh, spin-polarised): 37 to 75 s each on 16 vCPUs, summing to 45 min.", "HSE06 single point (32 atoms, 12 k-points, spin-polarised): 78 s on 16 vCPUs (AMD EPYC).", "HSE06 DFPT permittivity and Born charges with their ground state (32 atoms, 12 k-points, further k-points of its own for the field's response, spin-polarised): 5.8 min on 32 vCPUs (AMD EPYC).", "Together these used 23 vCPU-hours."]}}